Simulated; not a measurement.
{"formula": "LaRhAl6", "space_group": "P4/mmm", "property": "relaxed structure and formation energy", "method": {"name": "r²SCAN", "program": "dft", "known_error": "On alloys and other crystals with few anions or none in our tests, it missed measured formation enthalpies by 0.05 eV per atom and volumes by 1.5% on average. Its competing phases and elements may have used any of our builds. Put on one zero, their energies agreed within 0.13 meV per atom in nine of ten, but about one magnetic run in fifty ended in another state."}, "notes": ["A learned potential took the relaxation's first steps, and DFT finished it. No distortion of lower symmetry was looked for, except any that an order of spins or orbitals brings, so the crystal may be unstable against one.", "The hull is built from a list of measured and predicted phases of these elements, in the same method. Most of those were relaxed by a learned potential and then loosely by DFT, which in a few left the potential's cell as it was.", "In our tests the cohesive energies of 22 transition metals missed by 0.4 eV per atom on average, and a compound carries its elements' errors in proportion.", "The states at the Fermi level are averaged over about 0.1 eV.", "A label such as Al1 counts that element's sites, in the structure's order.", "The formation energy is relative to double hcp La, fcc Rh and fcc Al.", "Our list of phases has no other structure of this formula, so none was compared."], "structure": {"cell": {"a": 4.282, "c": 8.408}, "sites": [["La", "1a", 0, 0, 0], ["Rh", "1b", 0, 0, 0.5], ["Al", "2h", 0.5, 0.5, 0.1492], ["Al", "4i", 0, 0.5, 0.3387]], "relaxed_in": "r²SCAN", "before_relaxation": {"source": "a calculated one from the Open Quantum Materials Database", "space_group": "P4/mmm", "cell": {"a": 4.3, "c": 8.414}, "sites": [["La", "1a", 0, 0, 0], ["Rh", "1b", 0, 0, 0.5], ["Al", "2h", 0.5, 0.5, 0.1485], ["Al", "4i", 0, 0.5, 0.3373]]}}, "values": {"formation_energy_eV_per_atom": -0.589, "energy_above_hull_meV_per_atom": 17, "cohesive_energy_eV_per_atom": 4.45, "band_gap_eV": 0.0, "states_at_fermi_level_per_eV_per_atom": 0.28, "unenhanced_sommerfeld_coefficient_mJ_per_K2_per_mol_of_atoms": 0.66, "density_g_per_cm3": 4.35, "volume_Å3_per_atom": 19.27, "magnetic_order": "none", "dimensions_of_bonding": 3, "is_polar": false, "nearest_neighbours_Å": {"Al–Al": 2.51, "Rh–Al": 2.53, "La–Al": 3.28}, "neighbours": {"La": "16 Al (8 at 3.28 and 8 at 3.56 Å)", "Rh": "8 Al at 2.53 Å [cube]", "Al1": "5 Al (1 at 2.51 and 4 at 2.67 Å) and 4 La at 3.28 Å", "Al2": "2 Rh at 2.53 Å, 7 Al (2 at 2.67, 1 at 2.71 and 4 at 3.03 Å) and 2 La at 3.56 Å"}, "lowest_mixture_of_other_formulas": [{"formula": "LaRh2Al10", "space_group": "Cmcm", "share_of_atoms": 0.65, "formation_energy_eV_per_atom": -0.61, "structure_is_by_analogy": true}, {"formula": "LaAl3", "space_group": "P6_3/mmc", "share_of_atoms": 0.233, "formation_energy_eV_per_atom": -0.481, "structure_is_from": "the Materials Project"}, {"formula": "La2Rh3Al9", "space_group": "Cmcm", "share_of_atoms": 0.117, "formation_energy_eV_per_atom": -0.833, "structure_is_from": "the Materials Project"}], "energy_above_that_mixture_meV_per_atom": 17}, "notes_on_the_results": {"notes": ["The relaxed crystal is itself among the listed phases, one from OQMD.", "No moments survive from a start with parallel spins."]}, "run_times": {"relaxation_and_ground_state": ["The learned potential PET-MAD, first guess at the structure, which DFT may not use (8 atoms): 20 s on 4 vCPUs (AMD EPYC).", "r²SCAN single point, 4 runs (8 atoms): from 6 s (192 k-points, light settings) to 10 s (576 k-points) on 4 vCPUs (AMD EPYC), summing to 33 s.", "r²SCAN relaxation (8 atoms, 294 k-points, 5 steps): 13 s on 4 vCPUs (AMD EPYC).", "r²SCAN relaxation (8 atoms, 576 k-points, 4 steps): 9 s on 16 vCPUs (AMD EPYC).", "r²SCAN single point with band energies (8 atoms, 294 k-points, bands at 148 k-points): 11 s on 4 vCPUs (AMD EPYC).", "Together these used 7.5 vCPU-minutes."]}}